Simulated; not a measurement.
{"conductor": "RuAl (CsCl type)", "grain_boundary": "asymmetric 52.2° boundary (3 -4 0)/(2 -11 10) (Σ75)", "guest": "O", "series": ["One O atom in each repeat of the asymmetric 52.2° boundary (3 -4 0)/(2 -11 10) (Σ75) of RuAl (CsCl type)"], "method_of_the_energies": "Plane-wave PAW DFT in our DFT code, at 0 K, without vibrations or spin–orbit coupling. The periodic cell has 312 atoms, and two boundaries about 16 Å apart, which an inversion makes alike. r²SCAN relaxed its atoms (to 0.015 eV/Å, on a coarser mesh, and without the program's test for saddles) and its third vector. The energies are single points on a mesh of 16 k-points in the whole zone, in a single layer along the normal, with a Gaussian smearing of 0.15 eV extrapolated to none, and with the search for lower electronic states on. Those in PBEsol and RPBE are on r²SCAN's structures, scaled evenly to each method's own bulk volume. The plane waves fade out smoothly around 540 eV in r²SCAN, 510 eV in PBEsol and 510 eV in RPBE. The segregation energy is the cost of moving the guest to the boundary from the perfect crystal, so a negative one favours the boundary. In the perfect crystal the guest is taken as an added atom, and has the lowest of 1 form that r²SCAN relaxed, in holes that a learned potential proposed. That cell is fixed, and has 144 sites and 70 k-points. Any of the host's formula units that are gained or lost count at the bulk's energy. The clean boundary has the same cutoffs and k-points.", "method_of_the_resistance": "Landauer transmission at zero bias between two semi-infinite perfect crystals, from plane-wave PAW DFT in our DFT code, in r²SCAN, PBEsol and LAK (the meta-GGA of Lebeda, Aschebrock and Kümmel), all on one structure. The junction's potential comes from a slab of 459 atoms, with about 15 Å or more of each crystal, k-points that span 38 Å or more, a Gaussian smearing of 0.1 eV and no search for lower electronic states. Each crystal's potential comes from a bulk run of its own. The plane waves fade out smoothly around 540 eV in r²SCAN, 510 eV in PBEsol and 570 eV in LAK. The conductance per area, G, is averaged over the electrons' energies at 300 K, with the atoms at rest, and is summed over 50 inequivalent k-points in r²SCAN, on a fixed mesh of 12×8. With G₁ and G₂ the perfect crystals' ballistic conductances, the specific resistance is 1/G − (1/G₁ + 1/G₂)/2, a formula that takes the arriving electrons' directions to be randomised. 1 fΩ m² is 10⁻¹⁵ Ω m². The junction is one boundary of the periodic cell, cut midway to the next on each side, and not relaxed again. The program's second, refined self-consistent run was left out.", "structure_found_by": "The clean boundary is the lowest that r²SCAN relaxed after a search on learned potentials. The learned potential PET-MAD relaxed one O atom in each of 222 of the boundary's holes, which gave 127 unlike sites that lie within 4 Å of its plane and beside a disturbed atom. This series takes that potential's three lowest, and others spread evenly over its ranks. This one was number 3 from the lowest, and r²SCAN relaxed it, with no annealing. The guests repeat with the cell.", "tests": "For three lone O and C atoms at such boundaries in Ru and Cu, finer meshes at the boundary changed the segregation energy by at most 0.025 eV (2.5%). A finer sum over k-points, with 15 Å of each crystal in place of 11, changed the added resistance by at most 3% of itself. Thicker grains weren't tested with a guest. Without one, grains about 1.7 times as thick changed the resistance by 7% in MoSi2, by 4% in Cu and by under 2% in seven other conductors. On 15 ordered grain boundaries in 11 conductors, 25 Å of each crystal in the slab changed the resistance by at most 0.5%. As a second code, SIESTA with TBtrans repeated 21 of our smaller general boundaries and faults in PBEsol, on the same structures and by the same formula. Of those, 9 had guests, and all were drawn at random. Our DFT code's whole resistance differed from SIESTA's by a median 0.9%, and by at most 19%.", "lab_check": "We found no usable measurement of what a known amount of an impurity adds to a boundary's resistance. On elemental metals' clean boundaries this method missed its lab check, as in earlier studies, since real polycrystals resisted up to several times as much. These energies haven't been compared with measurements.", "geometry": {"chosen": "At random, from the boundaries with unlike planes on the two sides that fit a small periodic cell, are turned by over 15° and lie over 10° from a symmetric one, leaving out those near Σ3 to Σ11. It stands for a general boundary, but isn't a draw from a real film's.", "lower grain": {"plane": "(3 -4 0)", "along_x": "[0 0 -1]"}, "upper grain": {"plane": "(2 -11 10)", "along_x": "[-1 -2 -2]"}, "disorientation_deg": 52.2, "that_smallest_equivalent_rotation's_axis_from_the_boundary's_normal_deg": 90, "sigma": 75, "largest_strain_of_either_grain_in_the_plane_percent": 0.0, "r²SCAN_lattice_constants_A": [2.983, 2.983, 2.983]}, "guests_per_nm2": 0.75, "segregation_energy_eV": {"r²SCAN": -1.72, "PBEsol": -1.77, "RPBE": -1.75}, "resistance": {"r²SCAN": {"specific_resistance_fOhm_m2": 1.45, "conductance_per_fOhm_m2": 0.4568, "perfect_crystal's_ballistic_conductance_per_fOhm_m2": {"lower grain": 1.36, "upper grain": 1.36}, "percent_of_channels_reflected": {"lower grain": 66.4, "upper grain": 66.5}, "percent_that_must_reflect_for_want_of_a_channel_at_the_same_wavevector_of_this_cell": {"lower grain": 4.0, "upper grain": 4.0}, "change_in_the_resistance_on_every_other_k_point_percent": -0.2}, "PBEsol": {"specific_resistance_fOhm_m2": 1.39, "conductance_per_fOhm_m2": 0.4713, "perfect_crystal's_ballistic_conductance_per_fOhm_m2": {"lower grain": 1.36, "upper grain": 1.37}, "percent_of_channels_reflected": {"lower grain": 65.4, "upper grain": 65.5}, "percent_that_must_reflect_for_want_of_a_channel_at_the_same_wavevector_of_this_cell": {"lower grain": 4.0, "upper grain": 4.0}, "change_in_the_resistance_on_every_other_k_point_percent": -0.1}, "LAK": {"specific_resistance_fOhm_m2": 1.53, "conductance_per_fOhm_m2": 0.4404, "perfect_crystal's_ballistic_conductance_per_fOhm_m2": {"lower grain": 1.35, "upper grain": 1.36}, "percent_of_channels_reflected": {"lower grain": 67.4, "upper grain": 67.6}, "percent_that_must_reflect_for_want_of_a_channel_at_the_same_wavevector_of_this_cell": {"lower grain": 4.0, "upper grain": 4.0}, "change_in_the_resistance_on_every_other_k_point_percent": 0.3}}, "its_range_across_methods_as_percent_of_their_mean": 9.9, "resistivity_that_one_such_boundary_across_a_line_every_10_nm_would_add_uOhm_cm": {"r²SCAN": 14.5, "PBEsol": 13.9, "LAK": 15.3}, "the_clean_boundary": {"r²SCAN_energy_J_m2": 1.7, "specific_resistance_fOhm_m2": {"r²SCAN": 1.34, "PBEsol": 1.28, "LAK": 1.41}}, "added_resistance": {"fOhm_m2": {"r²SCAN": 0.114, "PBEsol": 0.11, "LAK": 0.12}, "as_percent_of_the_clean": {"r²SCAN": 8.5, "PBEsol": 8.6, "LAK": 8.5}, "agreement": "Every method has the resistance rise.", "fOhm_m2_on_every_other_k_point": {"r²SCAN": 0.121, "PBEsol": 0.115, "LAK": 0.125}}, "the_boundary": {"about": "In r²SCAN, against the perfect crystal with as many atoms. An atom is disturbed if its dozen or so nearest neighbours lie, as a root mean square, over 0.26 Å from their places on either side, where one of the wrong element counts as missing. Those counts, the distances and the holes are of the host's atoms alone. A guest's neighbours reach to 1.25 times its shortest bond to another element, allowing for the atoms' sizes.", "guests": [{"height_over_the_boundary's_plane_A": 0.0, "neighbours_A": [["Al", 1.81], ["Al", 1.83], ["Ru", 2.13], ["Ru", 2.2]], "Voronoi_volume_A3": 10.8, "Bader_charge_e": -1.59}], "the_guest_in_the_bulk": {"sort": "an added atom", "neighbours_A": [["Al", 1.81], ["Al", 1.81], ["Ru", 2.16], ["Ru", 2.16], ["Ru", 2.16], ["Ru", 2.16]], "Voronoi_volume_A3": 8.4, "Bader_charge_e": -1.46}, "farthest_that_a_host_atom_moved_A": 0.2, "with_the_guests": {"repeat's_area_A2": 133.5, "excess_volume_A3_per_A2": 0.39, "disturbed_atoms_per_nm2": 36.0, "thickness_of_their_layer_A": 5.3, "change_in_pairs_within_2.78_A_per_nm2": {"Al–Al": 6.7, "Al–Ru": -31.5, "Ru–Ru": 11.2}, "shortest_distances_A": {"Al–Al": {"here": 2.49, "in_the_bulk": 2.98}, "Al–Ru": {"here": 2.38, "in_the_bulk": 2.58}, "Ru–Ru": {"here": 2.38, "in_the_bulk": 2.98}}, "roomiest_hole's_distance_to_its_atoms_A": {"here": 2.19, "in_the_bulk": 1.67}}, "clean": {"repeat's_area_A2": 133.5, "excess_volume_A3_per_A2": 0.36, "disturbed_atoms_per_nm2": 35.2, "thickness_of_their_layer_A": 5.2, "change_in_pairs_within_2.78_A_per_nm2": {"Al–Al": 6.7, "Al–Ru": -33.0, "Ru–Ru": 10.5}, "shortest_distances_A": {"Al–Al": {"here": 2.46, "in_the_bulk": 2.98}, "Al–Ru": {"here": 2.38, "in_the_bulk": 2.58}, "Ru–Ru": {"here": 2.37, "in_the_bulk": 2.98}}, "roomiest_hole's_distance_to_its_atoms_A": {"here": 2.21, "in_the_bulk": 1.67}}}, "structure": {"repeat_in_the_plane_A": [[8.9491, 0.0, 0.0], [-2.983, 14.9152, 0.0]], "lower_crystal": {"fills_the_heights_below_A": -0.149, "vectors_A": [[-2.983, 0.0, 0.0], [0.0, -14.9152, 0.0], [0.0, -4.1763, 0.5966]], "atoms_A": [["Ru", 4.475, 7.458, 0.0], ["Al", 2.983, 9.546, -0.298]]}, "atoms_between_A": [["Ru", 4.477, 7.454, -0.008], ["Ru", -1.492, 7.458, 0.0], ["Ru", 1.489, 7.461, 0.008], ["Al", 2.975, 5.363, 0.245], ["Al", 5.972, 5.36, 0.249], ["Al", 0.0, 5.364, 0.263], ["Ru", 1.488, 3.279, 0.608], ["Ru", 7.463, 3.28, 0.611], ["Ru", 4.464, 3.284, 0.613], ["Al", -0.008, 1.193, 0.914], ["Al", 5.967, 1.201, 0.924], ["Al", 2.975, 1.198, 0.924], ["Ru", 1.49, 14.021, 1.172], ["Ru", -1.494, 14.019, 1.182], ["Ru", 4.467, 14.021, 1.184], ["Al", -0.002, 11.926, 1.446], ["Al", 2.995, 11.931, 1.484], ["Al", 5.956, 11.936, 1.485], ["Ru", -1.496, 9.847, 1.828], ["Ru", 1.499, 9.846, 1.828], ["Ru", 4.49, 9.85, 1.83], ["Al", 3.013, 7.758, 2.085], ["Al", 5.963, 7.752, 2.087], ["Al", 0.002, 7.757, 2.09], ["Ru", 4.479, 5.642, 2.325], ["Ru", 1.508, 5.661, 2.334], ["Ru", 7.453, 5.652, 2.34], ["Al", 5.969, 3.567, 2.71], ["Al", 0.001, 3.576, 2.715], ["Al", 2.958, 3.567, 2.717], ["Ru", 1.463, 1.488, 3.016], ["Ru", 4.465, 1.498, 3.022], ["Ru", 7.444, 1.488, 3.034], ["Al", -0.003, 14.328, 3.262], ["Al", 5.943, 14.31, 3.268], ["Al", 2.959, 14.319, 3.271], ["Ru", 1.463, 12.218, 3.527], ["Ru", -1.474, 12.22, 3.543], ["Ru", 4.472, 12.23, 3.59], ["Al", 0.003, 10.145, 3.939], ["Al", 3.02, 10.158, 3.942], ["Al", 5.971, 10.162, 3.966], ["Ru", 1.538, 8.077, 4.151], ["Ru", -1.49, 8.072, 4.166], ["Ru", 4.504, 8.065, 4.204], ["Al", 0.014, 5.961, 4.335], ["Al", 3.041, 5.951, 4.367], ["Al", 5.951, 5.945, 4.376], ["Ru", 4.453, 3.864, 4.798], ["Ru", 7.453, 3.878, 4.812], ["Ru", 1.471, 3.895, 4.846], ["Al", 2.936, 1.831, 5.116], ["Al", 5.941, 1.817, 5.155], ["Al", -0.048, 1.818, 5.163], ["Ru", -1.523, 14.644, 5.33], ["Ru", 1.445, 14.654, 5.376], ["Ru", 4.43, 14.603, 5.39], ["Al", 2.841, 12.547, 5.532], ["Al", 6.087, 12.527, 5.576], ["Al", -0.008, 12.521, 5.611], ["Ru", 1.534, 10.448, 6.037], ["Ru", -1.463, 10.447, 6.087], ["Ru", 4.506, 10.509, 6.156], ["Al", 0.066, 8.389, 6.182], ["Al", 3.058, 8.394, 6.298], ["Al", 6.003, 8.384, 6.314], ["Ru", 1.554, 6.265, 6.362], ["Ru", 7.512, 6.243, 6.384], ["Ru", 4.537, 6.222, 6.503], ["Al", 5.928, 4.152, 6.865], ["Al", 2.957, 4.176, 6.947], ["Al", -0.018, 4.17, 6.975], ["Al", 2.88, 0.095, 7.308], ["Al", 8.885, 0.013, 7.317], ["Ru", 4.361, 2.175, 7.318], ["Ru", 1.38, 2.115, 7.35], ["Al", 5.889, 0.096, 7.389], ["Ru", 7.378, 2.175, 7.455], ["Ru", 4.418, 12.716, 7.494], ["Ru", 1.457, 12.847, 7.772], ["Ru", -1.463, 12.889, 7.803], ["Al", 0.099, 10.74, 8.116], ["Al", 2.963, 10.686, 8.256], ["Al", 0.108, 6.587, 8.267], ["Al", 6.093, 10.667, 8.333], ["Al", 3.061, 6.564, 8.35], ["Al", 6.152, 6.499, 8.362], ["Ru", -1.288, 8.599, 8.417], ["Ru", 1.544, 8.6, 8.419], ["Ru", 4.601, 8.591, 8.544], ["O", 0.332, 4.978, 9.066], ["Ru", 3.15, 13.632, 9.514], ["Ru", 5.632, 13.068, 9.518], ["Ru", 1.068, 0.259, 9.534], ["Ru", 4.156, 4.555, 9.572], ["Al", 2.651, 2.415, 9.597], ["Ru", 5.074, 1.404, 9.602], ["Al", 0.499, 14.261, 9.648], ["Al", 7.537, 0.861, 9.697], ["Ru", 0.035, 2.974, 9.737], ["Al", 6.491, 3.488, 9.76], ["Al", 1.681, 5.114, 10.295], ["Ru", 7.661, 5.775, 10.33], ["Ru", 2.828, 7.345, 10.582], ["Al", 0.315, 7.96, 10.655], ["Al", 5.224, 6.684, 10.667], ["Ru", 1.908, 10.074, 10.686], ["Ru", 6.748, 8.736, 10.69], ["Al", 4.337, 9.361, 10.953], ["Al", -0.548, 10.666, 11.087], ["Ru", 5.975, 11.356, 11.143], ["Ru", 1.084, 12.617, 11.299], ["Al", 3.538, 12.045, 11.361], ["Al", -1.39, 13.461, 11.48], ["Ru", 5.037, 14.202, 11.653], ["Ru", 3.031, 0.683, 11.653], ["Al", 2.513, 14.85, 11.715], ["Al", 0.538, 1.416, 11.803], ["Al", 4.523, 2.756, 11.842], ["Ru", 6.99, 2.053, 11.875], ["Ru", 2.058, 3.428, 11.987], ["Al", -0.447, 4.108, 12.196], ["Ru", 5.974, 4.819, 12.212], ["Al", 3.471, 5.522, 12.386], ["Ru", 0.938, 6.235, 12.452], ["Al", 7.377, 6.97, 12.616], ["Ru", 4.87, 7.662, 12.838], ["Al", 2.381, 8.38, 12.84], ["Ru", -0.079, 9.018, 12.911], ["Al", 6.421, 9.698, 13.142], ["Ru", 3.945, 10.409, 13.172], ["Al", 1.458, 11.065, 13.27], ["Ru", -1.016, 11.798, 13.328], ["Al", 5.459, 12.476, 13.504], ["Ru", 2.979, 13.186, 13.56], ["Al", 0.507, 13.879, 13.572], ["Ru", -1.99, 14.591, 13.704], ["Al", 7.432, 0.406, 13.876], ["Ru", 4.963, 1.085, 13.884], ["Al", 2.491, 1.757, 13.957], ["Ru", 0.017, 2.46, 14.073], ["Al", 6.469, 3.153, 14.176], ["Ru", 3.982, 3.836, 14.215], ["Al", 1.489, 4.545, 14.332], ["Ru", -1.014, 5.246, 14.47], ["Al", 5.454, 5.903, 14.585], ["Ru", 2.948, 6.64, 14.687], ["Al", 0.456, 7.331, 14.792], ["Ru", 6.922, 8.01, 14.951], ["Al", 4.424, 8.744, 15.113], ["Ru", 1.939, 9.409, 15.134], ["Al", -0.541, 10.103, 15.244], ["Ru", 5.928, 10.806, 15.377], ["Al", 3.443, 11.493, 15.459], ["Ru", 0.958, 12.189, 15.506], ["Al", -1.522, 12.889, 15.614], ["Ru", 4.942, 13.595, 15.742], ["Al", 2.46, 14.286, 15.803]], "upper_crystal": {"fills_the_heights_above_A": 15.853, "vectors_A": [[-8.9491, 0.0, 0.0], [2.983, -14.9152, 0.0], [3.9774, 1.3921, 0.1989]], "atoms_A": [["Ru", 7.929, -1.325, 15.704], ["Al", 5.443, -0.629, 15.803]]}}, "run_times": ["relaxations of the guest in the boundary's holes, on the learned potential PET-MAD (312 atoms): 1,432 s on 32 vCPUs (AMD EPYC).", "r²SCAN relaxation of the boundary with its guest, in our DFT code (312 atoms): 37 s on one H100.", "r²SCAN single points of the grains' perfect crystals, in our DFT code, 2 runs (2 atoms): 7 to 11 s each on one H200.", "r²SCAN relaxation of the clean boundary, in our DFT code (310 atoms): 16 s on one H200.", "relaxations of the guest in the perfect crystal's holes, on the learned potential PET-MAD (145 atoms): 108 s on 32 vCPUs (AMD EPYC).", "r²SCAN relaxation of the guest in the perfect crystal, in our DFT code (145 atoms): 10 s on one H200.", "r²SCAN single point of the perfect supercell, in our DFT code, 2 runs (144 atoms): 10 to 57 s each on one H200.", "r²SCAN single point of the guest in the perfect crystal, in our DFT code (145 atoms): 59 s on one H200.", "PBEsol relaxation of the bulk, in our DFT code (2 atoms): 6 s on 16 vCPUs (AMD EPYC).", "PBEsol single point of the guest in the perfect crystal, in our DFT code (145 atoms): 39 s on one H200.", "PBEsol single point of the perfect supercell, in our DFT code (144 atoms): 30 s on one H200.", "RPBE relaxation of the bulk, in our DFT code (2 atoms): 6 s on 16 vCPUs (AMD EPYC).", "RPBE single point of the guest in the perfect crystal, in our DFT code (145 atoms): 38 s on one H200.", "RPBE single point of the perfect supercell, in our DFT code (144 atoms): 30 s on one H200.", "r²SCAN single point of the bicrystal with its guests, in our DFT code (312 atoms): 198 s on one H100.", "PBEsol single point of the bicrystal with its guests, in our DFT code (312 atoms): 78 s on one H100.", "PBEsol single points of the grains' perfect crystals, in our DFT code (2 atoms): 10 s on one H200.", "RPBE single point of the bicrystal with its guests, in our DFT code (312 atoms): 76 s on one H100.", "RPBE single points of the grains' perfect crystals, in our DFT code (2 atoms): 10 s on one H200.", "r²SCAN single point of the bicrystal, in our DFT code (310 atoms): 264 s on one H100.", "PBEsol single point of the bicrystal, in our DFT code (310 atoms): 63 s on one H200.", "RPBE single point of the bicrystal, in our DFT code (310 atoms): 69 s on one H200.", "r²SCAN transmission in our DFT code (459 atoms): 827 s on one H100.", "PBEsol transmission in our DFT code (459 atoms): 719 s on one H100.", "LAK transmission in our DFT code (459 atoms): 878 s on one H100.", "r²SCAN transmission in our DFT code (458 atoms): 410 s on one H200.", "PBEsol transmission in our DFT code (458 atoms): 364 s on one H200.", "LAK transmission in our DFT code (458 atoms): 441 s on one H200.", "r²SCAN relaxation of the boundary with its guests taken out again, in our DFT code (310 atoms): 23 s on one H100."]}